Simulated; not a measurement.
{"formula": "Ag3ScF6", "space_group": "P6_322", "property": "elastic stiffness", "method": {"name": "r²SCAN, from the stresses under strains of about 1% with the atoms relaxed, at 0 K", "program": "dft", "known_error": "In our tests of r²SCAN on semiconductors and insulators without moments, the bulk modulus was typically 6% from the measured one (167 crystals), and the shear modulus 4%, mostly too high (57)."}, "notes": ["The constants are the independent ones, in Voigt's notation, with x along a and y in the plane of a and b.", "The remaining notes are on the crystal's structure and ground state.", "r²SCAN puts Cu's and Ag's filled d levels too high, so such a compound's gap is typically 1 to 2 eV too narrow, and can close."], "structure": {"cell": {"a": 5.696, "c": 10.866}, "sites": [["Ag", "2a", 0, 0, 0], ["Ag", "4f", "1/3", "2/3", 0.5541], ["Sc", "2c", "1/3", "2/3", 0.25], ["F", "12i", 0.0649, 0.3748, 0.1363]], "relaxed_in": "r²SCAN", "starting_structure": "a calculated one from the Alexandria database"}, "values": {"bulk_modulus_GPa": null, "shear_modulus_GPa": null, "young_modulus_GPa": null, "poisson_ratio": null, "elastically_stable": false, "elastic_constants_GPa": {"C11": 47.3, "C12": 55.4, "C13": 61.0, "C33": 92.4, "C44": 11.7}, "density_g_per_cm3": 5.25}, "ground_state": {"method": "r²SCAN", "program": "dft", "energy_above_hull_meV_per_atom": 45, "magnetic_order": "none"}, "notes_on_the_results": {"notes": ["The crystal is mechanically unstable, and has no moduli: the strain ε₆ lowers its energy."]}, "run_times": {"this_property": ["r²SCAN relaxation in a fixed cell for the elastic constants, 5 runs (20 atoms, 75 k-points): from 6 s (2 steps) to 34 s (5 steps) on 16 vCPUs (AMD EPYC), summing to 97 s."]}}